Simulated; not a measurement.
{"fragment": "SiHCl2", "formula": "SiHCl2", "covered_by": "O*, 12 in the cell, or 12.3 a nm²", "face": "CsCl-type RuSi(110)", "about": "Part of a network of reactions for the thermal atomic layer deposition of RuSi on itself. The slab was cut from the crystal at rev-vdW-DF2's lattice (a = 2.931 Å), and is 6.3 Å thick, with its lowest 50% of atoms held and Ru and Si outermost. In rev-vdW-DF2 it had the lowest surface energy of 8 endings of 5 low-index faces that aren't polar, each in its smallest cell, at chemical potentials midway between those of the film's equilibria with its two neighbouring solids. In rev-vdW-DF2's tests of this slab with Cl, CO and an adatom, a finer k-mesh than the energies' moved an energy of adsorption by up to 0.03 eV (1.5%), a wider cell (where the site was the same) by 0.02 eV (1.1%), and more held layers by 0.04 eV (2.2%), where the percentages are of those energies' mean size. The film is taken to be this form of the crystal, though it may grow in another, or be amorphous.", "method": "Plane-wave PAW DFT in our DFT code. rev-vdW-DF2 made the structures and vibrations, from starts that learned potentials proposed, and r²SCAN+rVV10, optB88-vdW and RPBE are single points on those structures. optB88-vdW is close kin to rev-vdW-DF2, so their agreement shows little. RPBE has no dispersion, so it binds large fragments too weakly, to the slab and to each other. A star marks what is adsorbed. Energies are electronic, with no zero-point energy unless they say so. PET-MAD ran with D3 dispersion. The slab is Ru32Si32, with its lowest 32 atoms held, in a cell of 0.97 nm² by 22.5 Å, with a dipole correction. Its k-mesh is 2×2 shifted for structures and 3×3 for energies, which are extrapolated from a Gaussian smearing of 0.2 eV. Each energy had a search for lower electronic states. rev-vdW-DF2's also tested for a magnet, and the other methods have spin only where it found one. In a bond or a structure the slab's atoms are marked (s) and the layer's (l), and z is from the slab's highest atom under the layer alone. Atoms count as bonded within 1.22 times the sum of their covalent radii plus 0.1 Å, and hollows of different stacking aren't told apart. Wavenumbers are with the slab held still, so by the reduced mass the stretch of a bond to one of its atoms is too low, by up to about half where that atom is much the lighter. The layer is held still too, so the stretch of a heavy atom's bond to one of its light atoms can be several times too low. The layer's copies are spectators, and whatever the equation names is added to them. Every structure has that same count, which stay whole on the slab but are arranged anew, and its energy is taken against the layer alone, as its own search arranged it, which needn't be the lowest way. What is added can squeeze the spectators into the rest of a small cell, which can cost more than on a wide face at this coverage. Only a metal atom that is added, bare or in a complex, may bond to spectators, and not if one of its ligands is their like. Any other bond to one counts as another species, and so as another step. Whether such a layer would form, or last at a process's temperature, isn't tested here.", "the_layer_alone_in_rev-vdW-DF2": {"copies_by_their_bonds": {"O to 2 Si": 6, "O to 2 Ru and 1 Si": 4, "O to 1 Ru and 2 Si": 2}, "it_rebuilds_the_face": "It moves atoms of the slab by up to about 1.5 Å."}, "known_errors": ["Against 9 binding energies of H, O and small molecules on Ru, Rh and Ir, derived from measurements, the mean absolute error was 0.33 eV (29% of the mean size) in rev-vdW-DF2, 0.49 (43%) in r²SCAN+rVV10, 0.33 (29%) in optB88-vdW and 0.29 (25%) in RPBE. In rev-vdW-DF2, all of them were too strong. RPBE's error is mostly that of NH₃ and two alkanes, which it binds too weakly or not at all. In rev-vdW-DF2, 7 differences between them of over 0.2 eV (0.61 on average) were 25% off, and 100% had the right sign. So rev-vdW-DF2 missed our pass mark (0.2 eV and 25%, with differences under 50% off and 85% right in sign). Trends between faces are barely tested. No measured case had a halogen, a precursor or a large ligand, or was on Mo or a compound.", "That check is of clean faces. Among spectators only two values were checked, water's binding among O on Ru and CO's barrier to burning among O on Rh (with 0.44 of a layer, against the measured 0.5), and the mean absolute error was 0.18 eV (20% of the mean size) in rev-vdW-DF2, 0.33 (37%) in r²SCAN+rVV10, 0.18 (21%) in optB88-vdW and 0.27 (30%) in RPBE. These are too few for a pass.", "A lower arrangement may exist. A fragment that is no step's reactant has seldom had such a start.", "Of 161 random states and tops on covered faces, a search twice as long from another seed found one lower by over 0.1 eV for 29 (18%), by 1.12 eV at most, and only a higher one for 25. It found one for 1 of the 2 that had none.", "In 14 random cases with no spin in the narrower cells, VASP's r²SCAN+rVV10 gave the saddles' heights over their two ends within 0.008 eV of this program's on average (1.0% of their mean size), and 0.04 eV at worst."], "search": "The learned potential PET-MAD relaxed 128 starts, and then 64 changes to the lowest. Some were set aside, as it bonded to a spectator (46 starts); one of the slab's atoms left its site (4 starts); it broke up (2 starts); two spectators came within bonding distance (1 start). Another learned potential relaxed the lowest again. DFT relaxed 4 of the proposed structures.", "reaction": "2 HCl(g) + SiH4(g) → SiHCl2* + 2.5 H2(g)", "its_energy_eV": {"covered": {"rev-vdW-DF2": -1.69, "r²SCAN+rVV10": -1.73, "optB88-vdW": -1.82, "RPBE": -0.53, "range": "1.29 eV, 89% of their mean size (0.13 eV without RPBE)", "signs": "agree"}, "clean": {"rev-vdW-DF2": -3.1, "r²SCAN+rVV10": -3.28, "optB88-vdW": -3.05, "RPBE": -2.16}}, "rise_from_the_clean_face_eV": {"rev-vdW-DF2": 1.42, "r²SCAN+rVV10": 1.55, "optB88-vdW": 1.23, "RPBE": 1.63, "range": "0.40 eV, 27% of their mean size (0.32 eV without RPBE)", "signs": "agree"}, "in_rev-vdW-DF2": {"bonded": "Si to 1 Ru", "bonded_on_the_clean_face": "Si to 2 Ru; H to 1 Ru", "bonds_to_the_slab_Å": {"Si2–Ru(s)": [2.44]}, "own_bonds_Å": {"Cl1–Si2": 2.11, "Si2–H3": 1.49, "Si2–Cl4": 2.11}, "bader_charge_e": -0.04, "bader_charges_e": {"Cl1": -0.72, "Si2": 2.03, "H3": -0.62, "Cl4": -0.72}, "work_function_eV": {"the_layer_alone": 5.44, "with_it": 5.82}, "wavenumbers_cm-1": "51 64 94 123 127 207 270 464 476 731 842 2147", "to_the_nearest_spectators_Å": ["Si2–O(l) 2.91", "Cl4–O(l) 3.08", "Cl1–O(l) 3.20"], "structure_Å": "Cl1 0.00 0.00 2.17; Si2 -1.01 -1.61 1.26; H3 -2.10 -1.94 2.22; Cl4 0.32 -3.18 1.72; Ru(s) -1.62 -1.13 -1.05; O(l) -3.19 0.31 1.22; O(l) 1.65 -4.95 -0.42; O(l) -1.60 2.63 1.29"}, "notes_on_the_results": {"doubts": ["SiHCl2*, with the layer, moves an atom of the slab by about 2.07 Å, so it doesn't simply lie on the face as that was cut."]}, "run_times": ["a search for a fragment's layers with the learned potential PET-MAD (84 atoms): 2,364 s on 16 vCPUs (AMD EPYC).", "anneals by molecular dynamics, and relaxations with a learned potential, and not DFT (76 atoms): 105 s on one shared H100.", "relaxations with a learned potential, and not DFT, 2 runs (76 to 80 atoms): 1 to 3 s each on one shared H100.", "rev-vdW-DF2 relaxation of a slab in our DFT code, 8 runs (76 to 80 atoms): 65 to 190 s each on 16 vCPUs (AMD EPYC, Intel Xeon).", "rev-vdW-DF2 single point on a slab in our DFT code, with a search for lower electronic states, 5 runs (76 to 80 atoms): 16 to 358 s each on 16 vCPUs (AMD EPYC, Intel Xeon).", "a search for a fragment's poses with the learned potential PET-MAD (68 atoms): 302 s on 16 vCPUs (AMD EPYC).", "a search for a fragment's poses among spectators with the learned potential PET-MAD (80 atoms): 589 s on 16 vCPUs (Intel Xeon).", "r²SCAN+rVV10 single point on a slab in our DFT code, with a search for lower electronic states, 3 runs (76 to 80 atoms): 81 to 122 s each on 16 vCPUs (AMD EPYC, Intel Xeon).", "optB88-vdW single point on a slab in our DFT code, with a search for lower electronic states, 3 runs (76 to 80 atoms): 35 to 58 s each on 16 vCPUs (AMD EPYC, Intel Xeon).", "RPBE single point on a slab in our DFT code, with a search for lower electronic states, 3 runs (76 to 80 atoms): 20 to 35 s each on 16 vCPUs (AMD EPYC, Intel Xeon).", "rev-vdW-DF2 force constants of an adsorbate by finite differences in our DFT code (80 atoms): 204 s on 16 vCPUs (AMD EPYC)."]}